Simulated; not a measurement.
{"material": "amorphous SiO₂/largely crystalline HfO₂ with an oxide layer of Rb, at 10.9×10¹⁴ cations/cm²", "family": "thinner and thicker dipole layers between amorphous silica and largely crystalline hafnia", "design": {"dopant": "Rb", "codopant": null, "share": 50, "cations": 12}, "added_cations_1e14_per_cm2": {"Rb": 10.88}, "method": "Learned potentials made this structure. NEP89 quenched the two films, and PET-MAD relaxed them, and then, with every mass set to 25 u, melted the middle of the stack at 5000 K, held it at 3200 K for 4.5 ps, cooled it to 1400 K in 9 ps and then to 100 K, and relaxed it. r²SCAN at 500 eV (PAW, Γ point, dipole correction) then relaxed it for up to 12 steps, towards 0.12 eV/Å. Atoms tagged 0 stayed where the potentials put them, and those tagged 2 moved as one body. The undoped stacks' and crystalline oxides' values were calculated beforehand in the DFT code, with the same PAW files. A threshold shift is the vacuum step of a blank, which is the same stack with a layer of HfO₂, less this stack's. The blank's layer has as many cations as this one. What HSE06 adds to the blank is taken from a blank with eight. No cell was tested for whether bonds still join the silica to the hafnia.", "check_against_measurements": "At this dose the method failed its check. With La, Al and Y, mean shifts from the blank were 0.37 V off, where predicting no shift gives 0.29, though the three came out in the measured order. From the stack with no layer, which wasn't the check's zero, they were 0.20 V off. The measured values were interpolated or scaled from other doses, and the other elements and quantities are unchecked at this one. No measured shift was compared for Rb.", "limits": "There is no silicon channel, gate metal or fixed charge, and the layer was put at the interface by hand. The potentials have no explicit long-range electrostatics. PET-MAD's energies favour large dipoles more than r²SCAN's do, so it probably exaggerates differences between layers. The slab's free faces can set its gap. The melt's height is fixed by an assumed volume for each oxide, which the added thickness mostly repeats.", "note": "This is one small glass. Its step scatters from glass to glass by 0.6 to 1.2 V, depending on the layer, so only the mean of many is a prediction. A state's shares are as the DFT code divides it among the atoms, and another division would give other shares.", "zero_of_the_shifts": "The blank only adds HfO₂ to HfO₂, which should shift nothing, yet its vacuum step lies 0.41 ± 0.05 V from that of the stack with no layer, for an unknown cause. So the zero of these shifts is unsure by about that much, and those from the blank were mostly more negative than the measured ones.", "threshold_shift_of_all_cells_V": {"mean": -2.973, "standard_error": 0.124, "cells": 98, "mean_from_the_stack_with_no_layer": -2.576}, "r2SCAN": {"vacuum_step_hafnia_less_silica_eV": 0.885, "slab_gap_eV": 3.151, "highest_filled_state_shares": {"O": 0.91, "Si": 0.0, "Hf": 0.05, "Rb": 0.04}, "lowest_empty_state_shares": {"O": 0.66, "Si": 0.23, "Hf": 0.0, "Rb": 0.11}, "threshold_shift_V": -3.135, "largest_force_left_eV_per_angstrom": 0.141, "dopants": {"Rb": {"effective_coordination_number": 5.37, "oxygen_bond_angstrom": 2.922, "share_of_its_oxygens_on_Si": 0.55, "share_of_its_oxygens_on_Hf": 0.5}}, "Si_O_Si_bridges": 42, "oxygens_on_one_Si": 12, "O_O_bonds": 0}, "structure_from_the_learned_potentials": {"cell_angstrom": [10.5, 10.5, 31.0], "elements": "O O O O O Si Si Si Si O Si Si O O O O O O O O Si Si O O Si Si O O O O Si O O Si Si O O Si O O Si Si Si Si O Si O O O O O O Si Si O O O Si O O O O O Si O O O O O Si O O Hf O Hf Hf Hf Hf O O O O O O O O O O O Hf O O O O O O O O O O O O O O Hf Hf Hf O O O O O Hf Hf Hf O O O O O Hf Hf Hf Hf Hf Hf O Hf O Hf Hf O O O O O Hf Hf O O Hf O O O Rb Rb Rb O Rb Rb O O Rb Rb O Rb Rb Rb Rb Rb O O", "tags": "011010011110010011100101011000111100001111111011100001110000000000111001221111211121211221222121121212211212212121211212122122221122111121222112111111111111111111", "positions_angstrom": [[1.5, 6.109, 8.672], [0.244, 7.301, 12.701], [9.272, 9.374, 11.819], [9.453, 1.032, 5.345], [8.834, 7.471, 14.524], [4.208, 8.184, 6.351], [9.647, 2.476, 6.14], [9.978, 6.498, 13.918], [9.681, 7.84, 11.559], [3.678, 9.902, 10.791], [7.78, 5.185, 9.466], [3.072, 6.487, 8.539], [7.533, 4.379, 8.042], [7.139, 6.615, 21.982], [8.498, 3.562, 5.727], [2.8, 2.696, 7.665], [2.96, 1.293, 12.571], [5.489, 7.59, 11.714], [4.966, 0.785, 14.396], [9.347, 2.106, 7.703], [7.524, 4.675, 6.455], [2.563, 0.498, 11.241], [7.769, 8.031, 7.784], [4.675, 3.212, 13.387], [6.704, 9.218, 7.814], [0.012, 6.666, 8.954], [4.779, 5.027, 11.555], [3.265, 4.152, 5.58], [8.193, 6.123, 6.071], [9.105, 8.671, 5.544], [5.172, 6.429, 10.745], [7.88, 4.406, 10.937], [9.393, 0.566, 9.824], [5.001, 4.817, 13.201], [9.963, 10.041, 5.857], [0.976, 9.902, 5.337], [5.645, 8.907, 6.629], [2.952, 1.328, 8.529], [4.187, 5.751, 14.154], [10.074, 6.115, 18.066], [7.987, 5.371, 12.292], [3.85, 1.842, 13.981], [10.017, 0.288, 11.316], [7.726, 7.428, 19.096], [9.344, 5.611, 9.316], [2.338, 2.895, 6.108], [9.854, 1.45, 12.357], [3.722, 6.652, 9.985], [6.403, 6.038, 9.65], [3.351, 7.867, 7.704], [0.69, 3.065, 5.976], [9.98, 10.101, 7.479], [4.397, 5.188, 6.218], [5.117, 10.347, 10.037], [5.854, 9.143, 9.203], [9.345, 5.114, 13.2], [5.934, 4.643, 6.015], [2.359, 10.478, 5.952], [3.961, 5.355, 7.787], [3.424, 9.337, 5.531], [2.252, 0.192, 7.585], [2.692, 1.472, 5.358], [4.458, 0.77, 8.793], [8.807, 7.499, 6.677], [10.143, 7.243, 7.54], [4.354, 6.725, 5.604], [1.11, 10.269, 11.338], [2.34, 1.605, 10.011], [6.043, 0.69, 10.971], [9.003, 0.622, 8.261], [7.481, 0.161, 7.831], [10.487, 7.73, 10.163], [3.97, 4.939, 25.234], [5.12, 3.188, 25.658], [7.884, 8.6, 21.601], [7.055, 1.713, 21.1], [9.108, 6.742, 16.482], [2.344, 8.616, 21.298], [10.369, 3.198, 25.663], [1.504, 8.176, 19.536], [7.646, 0.669, 19.487], [8.905, 2.59, 21.547], [2.677, 3.195, 25.609], [0.356, 6.115, 15.197], [5.44, 4.939, 23.845], [10.212, 3.252, 18.287], [1.754, 5.184, 19.534], [5.439, 8.441, 23.842], [10.366, 10.196, 25.657], [5.106, 9.818, 20.052], [7.924, 10.195, 25.608], [7.966, 8.445, 23.651], [5.44, 1.442, 23.84], [1.243, 6.936, 21.873], [2.675, 10.192, 25.605], [4.183, 8.16, 20.892], [9.74, 4.872, 20.556], [2.719, 1.447, 23.65], [9.041, 7.708, 20.07], [2.717, 8.446, 23.645], [4.868, 10.109, 18.22], [5.117, 10.191, 25.655], [5.114, 6.689, 25.657], [6.686, 8.407, 19.856], [9.181, 1.32, 18.321], [1.305, 10.197, 24.132], [3.02, 1.495, 21.336], [7.968, 4.943, 23.653], [10.365, 6.694, 25.658], [3.1, 10.341, 20.313], [7.923, 6.698, 25.608], [7.387, 5.855, 19.292], [6.558, 3.191, 24.133], [10.216, 1.126, 21.712], [1.308, 3.198, 24.134], [9.833, 0.27, 16.896], [0.208, 1.292, 19.797], [7.969, 1.447, 23.652], [1.477, 10.424, 22.075], [7.927, 3.195, 25.61], [0.9, 3.463, 19.95], [3.967, 8.44, 25.231], [9.218, 8.444, 25.236], [7.873, 4.753, 21.373], [6.554, 6.691, 24.133], [9.221, 4.944, 25.237], [2.673, 6.696, 25.601], [3.973, 1.441, 25.233], [2.712, 2.604, 19.738], [8.441, 4.275, 18.26], [6.556, 10.192, 24.132], [0.189, 8.446, 23.846], [6.458, 3.436, 22.086], [5.011, 1.398, 20.842], [7.939, 2.569, 17.322], [1.277, 2.779, 21.906], [9.221, 1.446, 25.237], [0.394, 6.598, 19.982], [0.191, 1.45, 23.846], [2.718, 4.941, 23.648], [1.303, 6.695, 24.13], [6.593, 10.156, 21.92], [9.304, 9.937, 21.746], [0.189, 4.945, 23.844], [6.707, 9.276, 13.085], [6.761, 10.133, 16.425], [5.432, 3.12, 9.696], [8.095, 5.151, 16.463], [3.113, 7.903, 12.892], [2.102, 0.05, 17.863], [2.662, 2.196, 14.992], [8.351, 6.882, 11.687], [5.008, 2.36, 17.65], [4.181, 5.328, 21.164], [7.899, 7.905, 17.565], [7.219, 2.092, 13.026], [2.626, 6.12, 16.925], [0.626, 10.439, 14.472], [1.363, 3.669, 11.948], [0.043, 3.213, 15.465], [7.311, 3.449, 19.774], [6.71, 5.045, 13.215]]}, "structure_after_r2SCAN": {"cell_angstrom": [10.5, 10.5, 31.0], "elements": "O O O O O Si Si Si Si O Si Si O O O O O O O O Si Si O O Si Si O O O O Si O O Si Si O O Si O O Si Si Si Si O Si O O O O O O Si Si O O O Si O O O O O Si O O O O O Si O O Hf O Hf Hf Hf Hf O O O O O O O O O O O Hf O O O O O O O O O O O O O O Hf Hf Hf O O O O O Hf Hf Hf O O O O O Hf Hf Hf Hf Hf Hf O Hf O Hf Hf O O O O O Hf Hf O O Hf O O O Rb Rb Rb O Rb Rb O O Rb Rb O Rb Rb Rb Rb Rb O O", "tags": "011010011110010011100101011000111100001111111011100001110000000000111001221111211121211221222121121212211212212121211212122122221122111121222112111111111111111111", "positions_angstrom": [[1.5, 6.109, 8.672], [0.228, 7.206, 12.709], [9.221, 9.301, 11.833], [9.453, 1.032, 5.345], [9.023, 7.193, 14.756], [4.208, 8.184, 6.351], [9.647, 2.476, 6.14], [10.07, 6.297, 13.934], [9.661, 7.772, 11.595], [3.602, 9.825, 10.707], [7.786, 5.187, 9.456], [3.072, 6.487, 8.539], [7.533, 4.379, 8.042], [7.803, 6.042, 22.185], [8.498, 3.562, 5.727], [2.8, 2.696, 7.665], [2.927, 1.172, 12.521], [5.484, 7.571, 11.717], [4.882, 0.681, 14.334], [9.347, 2.106, 7.703], [7.524, 4.675, 6.455], [2.499, 0.427, 11.182], [7.769, 8.031, 7.784], [4.712, 3.076, 13.166], [6.704, 9.218, 7.814], [0.01, 6.657, 8.957], [4.845, 4.99, 11.465], [3.265, 4.152, 5.58], [8.193, 6.123, 6.071], [9.105, 8.671, 5.544], [5.192, 6.428, 10.717], [7.876, 4.363, 10.89], [9.347, 0.542, 9.839], [5.046, 4.686, 13.087], [9.963, 10.041, 5.857], [0.976, 9.902, 5.337], [5.645, 8.907, 6.629], [2.952, 1.328, 8.529], [4.193, 5.557, 14.06], [10.744, 5.676, 18.163], [8.017, 5.273, 12.276], [3.843, 1.779, 13.867], [9.964, 0.222, 11.343], [8.374, 6.942, 19.293], [9.35, 5.591, 9.292], [2.338, 2.895, 6.108], [9.811, 1.344, 12.428], [3.736, 6.655, 9.976], [6.432, 6.072, 9.625], [3.351, 7.867, 7.704], [0.69, 3.065, 5.976], [9.98, 10.101, 7.479], [4.397, 5.188, 6.218], [5.066, 10.284, 10.036], [5.832, 9.116, 9.182], [9.374, 4.977, 13.144], [5.934, 4.643, 6.015], [2.359, 10.478, 5.952], [3.961, 5.355, 7.787], [3.424, 9.337, 5.531], [2.252, 0.192, 7.585], [2.692, 1.472, 5.358], [4.458, 0.77, 8.793], [8.807, 7.499, 6.677], [10.143, 7.243, 7.54], [4.354, 6.725, 5.604], [1.05, 10.208, 11.286], [2.302, 1.569, 9.99], [5.982, 0.584, 11.016], [9.003, 0.622, 8.261], [7.481, 0.161, 7.831], [10.448, 7.697, 10.179], [4.591, 4.377, 25.449], [5.741, 2.626, 25.874], [8.526, 8.034, 21.822], [7.787, 1.073, 21.44], [9.69, 6.296, 16.638], [2.974, 8.071, 21.554], [10.991, 2.636, 25.878], [2.105, 7.728, 19.789], [8.288, 0.22, 19.703], [9.593, 2.115, 21.848], [3.299, 2.634, 25.825], [0.624, 5.762, 15.013], [6.062, 4.378, 24.06], [10.925, 2.76, 18.416], [2.419, 4.666, 19.668], [6.061, 7.879, 24.058], [10.988, 9.635, 25.873], [5.736, 9.272, 20.31], [8.546, 9.633, 25.823], [8.588, 7.883, 23.866], [6.062, 0.881, 24.055], [1.856, 6.373, 22.052], [3.297, 9.631, 25.82], [4.808, 7.613, 21.131], [10.374, 4.34, 20.609], [3.341, 0.886, 23.866], [9.691, 7.175, 20.285], [3.339, 7.885, 23.861], [5.513, 9.592, 18.478], [5.738, 9.63, 25.87], [5.736, 6.128, 25.873], [7.341, 7.903, 20.082], [9.818, 0.87, 18.511], [1.927, 9.636, 24.348], [3.718, 0.982, 21.581], [8.59, 4.382, 23.868], [10.987, 6.132, 25.874], [3.75, 9.819, 20.601], [8.545, 6.136, 25.824], [8.003, 5.383, 19.398], [7.18, 2.63, 24.348], [10.91, 0.627, 21.914], [1.93, 2.636, 24.35], [10.365, -0.204, 17.05], [0.839, 0.815, 19.981], [8.591, 0.885, 23.867], [2.062, 9.86, 22.292], [8.548, 2.633, 25.825], [1.592, 2.941, 20.11], [4.589, 7.879, 25.446], [9.84, 7.882, 25.451], [8.579, 4.149, 21.637], [7.176, 6.129, 24.349], [9.843, 4.382, 25.452], [3.295, 6.134, 25.816], [4.594, 0.879, 25.449], [3.408, 2.071, 19.963], [9.153, 3.841, 18.525], [7.178, 9.631, 24.348], [0.811, 7.885, 24.061], [7.124, 2.84, 22.296], [5.705, 0.859, 21.085], [8.601, 2.14, 17.533], [1.948, 2.254, 22.098], [9.843, 0.885, 25.452], [1.083, 6.088, 20.122], [0.813, 0.888, 24.062], [3.34, 4.38, 23.864], [1.925, 6.134, 24.345], [7.18, 9.562, 22.146], [9.782, 9.567, 21.929], [0.811, 4.384, 24.059], [6.663, 9.152, 13.255], [7.411, 9.637, 16.722], [5.554, 3.0, 9.786], [8.712, 4.692, 16.678], [3.137, 7.797, 12.989], [2.719, -0.629, 18.132], [2.666, 2.334, 14.788], [8.335, 6.81, 11.725], [5.852, 1.947, 18.416], [4.869, 4.837, 21.356], [8.562, 7.473, 17.781], [7.195, 1.925, 13.102], [2.866, 4.647, 16.48], [0.908, 10.245, 14.571], [1.546, 3.699, 12.373], [-0.208, 2.769, 15.378], [8.043, 2.959, 20.015], [6.737, 4.909, 13.184]]}, "run_times": ["melt and quench of 2 cells with the learned potential PET-MAD, 64 runs (162 atoms): 3,650 to 7,437 s each on 4 vCPUs (AMD EPYC).", "r²SCAN relaxation, 106 runs (162 atoms): 187 to 972 s each on 16 vCPUs (AMD EPYC, Intel Xeon).", "HSE06 single point, 4 runs (162 atoms): 448 to 1,031 s each on 16 vCPUs (AMD EPYC, Intel Xeon).", "r²SCAN relaxation (162 atoms): 435 s on 16 vCPUs (AMD EPYC)."]}